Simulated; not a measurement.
{"formula": "LaIr2", "space_group": "Fd-3m", "property": "relaxed structure and ground state", "method": {"name": "LAK", "program": "VASP 6.6.1", "in_general": "The crystal is relaxed with density functional theory in VASP, a plane-wave PAW code, using LAK, a meta-GGA functional, with spin. DFT starts from a learned potential's guess (PET-MAD or PET-OMat) where that lies near the starting structure, and from the starting structure too where the guess goes far. A few collinear magnetic orders are tried wherever a moment survives, and the relaxation keeps the starting symmetry unless such an order lowers it. All this is at 0 K, for perfectly ordered crystals, without zero-point energy, spin–orbit coupling, a Hubbard U or long-range dispersion forces. VASP gives the energies, forces and stresses, and our own optimiser moves the atoms and the cell, with the stress corrected for the finite cutoff."}, "structure": {"origin_choice": 2, "cell": {"a": 7.797}, "sites": [["La", "8a", 0.125, 0.125, 0.125], ["Ir", "16d", 0.5, 0.5, 0.5]], "relaxed_in": "LAK", "starting_structure": "a measured one from the Crystallography Open Database", "before_relaxation": {"space_group": "Fd-3m", "origin_choice": 2, "cell": {"a": 7.686}, "sites": [["La", "8a", 0.125, 0.125, 0.125], ["Ir", "16d", 0.5, 0.5, 0.5]]}}, "values": {"volume_Å3_per_atom": 19.75, "density_g_per_cm3": 14.67, "formation_energy_eV_per_atom": -0.774, "band_gap_eV": 0.0, "magnetic_order": "none"}, "measured": ["Measured at an unlisted temperature: a = 7.686 Å (Compton and Matthias, Acta Crystallographica 12, 651, 1959; COD 2310884). The relaxed volume is 4.4% larger."], "notes_on_the_results": {"notes": ["Relaxed LaIr₂: space group Fd-3m, 6 atoms in the primitive cell, 19.75 Å³ per atom, 14.67 g/cm³", "Neighbours: La has 12 Ir at 3.23 Å and 4 La at 3.38 Å. Ir has 6 Ir at 2.76 Å and 6 La at 3.23 Å [icosahedron].", "Formation energy: −0.774 eV per atom, from double hcp La (space group P6_3/mmc, antiferromagnetic in LAK, unlike the real metal) and fcc Ir (space group Fm-3m).", "Magnetism: no moments. No lower state came from starting with parallel spins.", "Band gap (LAK): none, so it is a metal. The density of states at the Fermi level, averaged over about 0.1 eV, is 0.34 per eV per atom."]}, "run_times": {"this_calculation": ["VASP, LAK single point, 4 runs (6 atoms): from 48 s (6×6×6 k-mesh, light settings) to 1.7 min (6×6×6 k-mesh, spin-polarised, light settings) on 4 vCPUs (AMD EPYC), summing to 5.0 min.", "The learned potential PET-OMat, finite-difference Hessian to precondition DFT's relaxation (6 atoms): 11 s on 4 vCPUs (AMD EPYC).", "VASP, LAK relaxation (6 atoms, 6×6×6 k-mesh, 3 steps): 2.5 min on 4 vCPUs (AMD EPYC).", "VASP, LAK single point with band energies (6 atoms, 7×7×7 k-mesh, bands at 45 k-points): 3.5 min on 4 vCPUs (AMD EPYC).", "Together these used 44 vCPU-minutes."]}}